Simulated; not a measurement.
{"formula": "ZrTaN3", "space_group": "Pnma", "property": "band gap", "method": {"name": "HSE06, without phonons or spin–orbit coupling, but for the values that name the coupling", "program": "dft"}, "notes": ["The change that spin–orbit coupling makes to the gap is from HSE06 made self-consistent with it."], "structure": {"cell": {"a": 5.736, "b": 3.095, "c": 12.09}, "sites": [["Zr", "4c", 0.158, 0.25, 0.2024], ["Ta", "4c", 0.2552, 0.25, 0.9499], ["N", "4c", 0.0323, 0.25, 0.3996], ["N", "4c", 0.1432, 0.25, 0.785], ["N", "4c", 0.3717, 0.25, 0.562]], "relaxed_in": "r²SCAN", "starting_structure": "a calculated one from the Alexandria database"}, "values": {"band_gap_eV": 0.47, "gap_type": "direct", "valence_top_at": "Γ", "conduction_bottom_at": "Γ", "least_direct_gap_eV": 0.47, "band_gap_with_spin_orbit_eV": 0.48, "least_direct_gap_with_spin_orbit_eV": 0.48}, "ground_state": {"method": "r²SCAN", "program": "dft", "energy_above_hull_meV_per_atom": 54, "band_gap_eV": 0.16, "band_gap_with_spin_orbit_eV": 0.18, "magnetic_order": "none"}, "notes_on_the_results": {"notes": ["The coupling changes the ground state's gap, and its direct gaps on average, by so little that the bands are taken not to be inverted by it."], "on_the_method": {"known_error": "In our tests on 27 semiconductors to which it gave under 1 eV, HSE06 missed the measured gap by 0.2 eV on average."}}, "run_times": {"this_property": ["HSE06 single point with band energies, 4 runs (20 atoms): from 32 s (42 k-points, bands at 3 k-points) to 63 s (135 k-points, bands at 7 k-points) on 16 vCPUs (AMD EPYC), summing to 3.1 min.", "HSE06 single point, 2 runs (20 atoms): 43 s (42 k-points) and 2.3 min (135 k-points) on 16 vCPUs (AMD EPYC).", "HSE06+SOC single point with band energies, 2 runs (20 atoms, 42 k-points): 2.4 min (bands at 1 k-point) and 5.7 min (bands at 5 k-points) on 32 vCPUs (AMD EPYC).", "Together these used 6.0 vCPU-hours."]}}